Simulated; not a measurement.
{"formula": "Tl3IBr4", "space_group": "Pmmn", "property": "Bader charges", "method": {"name": "r²SCAN+rVV10, with Bader's analysis of the density", "program": "our DFT code", "known_error": "In our tests on over 100 crystals, our DFT code's and VASP's mean charges of an element differed by 0.01 e in the median, and by about 0.3 e at most, in perchlorates, where our DFT code's match a calculation with all the electrons."}, "notes": ["Sites are numbered by element in the order of the structure's list, and are given only where an element's atoms differ by 0.05 e or more.", "A Bader charge is not an oxidation state: in a salt it's usually smaller, and in an alloy it also counts how the atoms share the space.", "Our own script averages the atoms' charges, and gives any maximum of the density on a bond between two like atoms of a non-metal or metalloid to those atoms.", "The values leave out spin–orbit coupling."], "caution": "The crystal's structure or ground state is in some doubt; see the notes after the results.", "structure": {"origin_choice": 2, "cell": {"a": 6.488, "b": 8.747, "c": 11.789}, "sites": [["Tl", "2a", 0.25, 0.25, 0.1133], ["Tl", "4e", 0.25, 0.0037, 0.6746], ["I", "2b", 0.25, 0.75, 0.3846], ["Br", "2a", 0.25, 0.25, 0.8574], ["Br", "2b", 0.25, 0.75, 0.8576], ["Br", "4e", 0.25, 0.0611, 0.3779]], "relaxed_in": "r²SCAN+rVV10", "starting_structure": "a calculated one from the Alexandria database"}, "values": {"mean_charges_e": {"Tl": 0.68, "I": 0.15, "Br": -0.55}, "charges_of_unlike_sites_e": {"Br1": -0.65, "Br2": -0.65, "Br3": -0.44}, "mean_basin_volumes_Å3": {"Tl": 34.0, "I": 43.3, "Br": 39.2}}, "ground_state": {"method": "r²SCAN+rVV10", "program": "our DFT code", "energy_above_hull_meV_per_atom": 122, "magnetic_order": "none"}, "notes_on_the_results": {"notes": ["The basins leave out 10% of the cell, where the density is under 0.001 electrons per bohr³.", "The remaining notes are on the crystal's structure and ground state.", "At its size, the gap in r²SCAN+rVV10 is typically 20 to 40% too narrow, by our tests, and can be under half the real one."]}, "run_times": {"this_property": ["Our DFT code, r²SCAN+rVV10 single point with Bader charges (16 atoms, 72 k-points): 18 s on 16 vCPUs (Intel Xeon)."]}}